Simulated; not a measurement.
{"formula": "Ba2ScO4", "space_group": "I4/mmm", "property": "vacancy", "of": {"defect": "Sc vacancy", "charge": 0}, "method": {"name": "r²SCAN supercell, relaxed in a fixed cell", "program": "dft", "known_error": "In 25 pure metals the vacancy's energy was 0.3 eV from the measured one on average and up to 1.1 eV off; no alloy or metallic compound was checked, and of magnetic compounds only two oxides, whose O vacancies were 0.3 and 0.9 eV too high."}, "notes": ["It is in a ferromagnetic supercell of 49 atoms that repeats every 9.3 Å.", "In the compound the chemical potential of Sc is at most its element's, and wherever it is lower, the vacancy costs less by as much.", "The remaining notes are on the crystal's structure and ground state.", "r²SCAN can give a metal moments that are too large, or that the real one lacks, and can choose the wrong order."], "caution": "The crystal's structure or ground state is in some doubt; see the notes after the results.", "values": {"formation_energy_with_its_atom_put_in_its_element_eV": 11.84, "the_same_with_no_atom_moved_eV": 14.0, "element_as": "hcp Sc (space group P6_3/mmc, ferromagnetic in r²SCAN, unlike the real metal; the moments lower that metal by about 40 meV per Sc atom)", "change_of_net_moment_muB": 1.0}, "structure": {"cell": {"a": 4.175, "c": 13.335}, "sites": [["Ba", "4e", 0, 0, 0.3579], ["Sc", "2a", 0, 0, 0], ["O", "4c", 0, 0.5, 0], ["O", "4e", 0, 0, 0.1591]], "relaxed_in": "r²SCAN", "starting_structure": "a calculated one from the Open Quantum Materials Database"}, "ground_state": {"method": "r²SCAN", "program": "dft", "energy_above_hull_meV_per_atom": 57, "magnetic_order": "ferromagnetic"}, "notes_on_the_results": {"notes": ["Relaxing moves the nearest atoms: 6 O by between 0.89 Å inwards and 0.19 Å outwards. That counts only the distance from the site, and the whole move is up to 1.75 Å. The distances that shorten by 0.4 Å or more, to under 3.6 Å, are 1 O–O from 2.98 to 1.28 Å, 1 Ba–O from 5.04 to 3.46 Å, 1 O–O from 2.95 to 2.28 Å, 3 O–O from 2.97 to 2.53 Å and 1 O–O from 4.18 to 2.92 Å.", "A learned potential (PET-OMat) gave DFT its first guess. It also pushed the atoms around this vacancy to look for other minima, and the lowest that it reached in that way led DFT to the form that counts. Such a search can miss a still lower one. Also relaxed: the same site from the undistorted crystal, 1.75 eV higher (its largest move is O's 0.23 Å). That comparison is only on the relaxation's coarser k-points.", "The remaining notes are on the crystal's structure and ground state.", "The crystal's carriers and moments are those of holes in its anions' p bands. A functional without exact exchange spreads such holes too far, and so can a hybrid on the same symmetric structure. A real crystal would probably trap them, on single anions or in bonds between two, and not be a magnetic metal."]}, "run_times": {"this_property": ["The learned potential PET-OMat, relaxations of a supercell with a vacancy (48 atoms, 1 defect position): 77 s on 16 vCPUs (AMD EPYC).", "r²SCAN relaxation in a fixed cell, 3 runs (24 k-points, spin-polarised): from 42 s to 1.7 min (both of those: 48 atoms, 8 steps) on 16 vCPUs (AMD EPYC), summing to 4.0 min.", "r²SCAN single point, 3 runs (spin-polarised): from 61 s (48 atoms, 24 k-points) to 7.5 min (48 atoms, 180 k-points) on 16 vCPUs (AMD EPYC), summing to 9.7 min.", "r²SCAN single point (7 atoms, 168 k-points, spin-polarised): 14 s on 4 vCPUs (AMD EPYC).", "Together these used 4.0 vCPU-hours.", "Its runs, timed or not, include those on the perfect crystal, but not any shared ones behind its element's energy."]}}